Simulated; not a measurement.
{"formula": "Rb3Bi2Br3Cl6", "space_group": "P321", "property": "relaxed structure and formation energy", "method": {"name": "r²SCAN+rVV10", "program": "dft"}, "notes": ["The values with spin–orbit coupling rest on a further run, with no atom moved. All the others leave it out. In our tests on four compounds of Pb, formation energies lay 0.12 eV per atom below measured enthalpies on average without the coupling, and 0.03 below with it.", "The hull is built from a list of measured and predicted phases of these elements, in the same method. Most of those were relaxed by a learned potential and then loosely by DFT, which in a few left the potential's cell as it was.", "Without spin–orbit coupling, which lowers free atoms of Tl, Pb, Bi and Po, the cohesive energy is too high.", "A label such as Rb1 counts that element's sites, in the structure's order.", "The formation energy is relative to bcc Rb, rhombohedral Bi, solid Br₂ and Cl₂ molecules.", "Our list of phases has no other structure of this formula, so none was compared.", "Without spin–orbit coupling, the gap in r²SCAN+rVV10 of a compound of Pb, Bi or Po can be far wider than the real one, as it is in PbTe and Bi₂Te₃.", "With spin–orbit coupling a gap in r²SCAN+rVV10 is usually too narrow, so it needn't be nearer the real one than the gap without."], "caution": "Some of these results are doubtful; see the notes after them.", "values": {"formation_energy_eV_per_atom": -1.58, "energy_above_hull_meV_per_atom": 51, "cohesive_energy_eV_per_atom": 3.0, "band_gap_eV": 3.28, "gap_is_direct": true, "least_direct_gap_eV": 3.28, "density_g_per_cm3": 3.87, "volume_Å3_per_atom": 34.51, "magnetic_order": "none", "formation_energy_with_spin_orbit_eV_per_atom": -1.522, "band_gap_with_spin_orbit_eV": 2.16, "least_direct_gap_with_spin_orbit_eV": 2.33, "dimensions_of_bonding": 3, "is_polar": false, "nearest_neighbours_Å": {"Bi–Cl": 2.58, "Bi–Br": 2.95, "Rb–Br": 3.41, "Rb–Cl": 3.59}, "neighbours": {"Rb1": "6 Br (3 at 3.41 and 3 at 4.24 Å) and 6 Cl at 3.99 Å [RbBr₆Cl₆ cuboctahedron]", "Rb2": "9 Cl (3 at 3.59, 3 at 3.61 and 3 at 4.07 Å) and 3 Br at 4.04 Å [RbCl₉Br₃ cuboctahedron]", "Bi": "3 Cl at 2.58 Å and 3 Br at 2.95 Å [BiCl₃Br₃ octahedron, angles 83 to 94°]", "Br": "2 Bi at 2.95 Å (164° apart) and 4 Rb (1 at 3.41, 2 at 4.04 and 1 at 4.24 Å)", "Cl": "1 Bi at 2.58 Å and 4 Rb at 3.59 to 4.07 Å"}, "lowest_mixture_of_other_formulas": [{"formula": "Rb2BiCl5", "space_group": "Pnma", "share_of_atoms": 0.686, "formation_energy_eV_per_atom": -1.843, "structure_is_from": "Alexandria"}, {"formula": "Rb3Bi2Br9", "space_group": "P2_1/c", "share_of_atoms": 0.2, "formation_energy_eV_per_atom": -1.372, "structure_is_from": "the Materials Project"}, {"formula": "BiBr3", "space_group": "C2/m", "share_of_atoms": 0.114, "formation_energy_eV_per_atom": -0.814, "structure_is_from": "the Materials Project"}], "energy_above_that_mixture_meV_per_atom": 51}, "structure": {"cell": {"a": 7.655, "c": 9.522}, "sites": [["Rb", "1a", 0, 0, 0], ["Rb", "2d", "1/3", "2/3", 0.3529], ["Bi", "2d", "1/3", "2/3", 0.7996], ["Br", "3e", 0.4458, 0, 0], ["Cl", "6g", 0.1385, 0.7994, 0.6548]], "relaxed_in": "r²SCAN+rVV10", "before_relaxation": {"source": "a calculated one, made by putting other elements into a structure from the Materials Project or the Crystallography Open Database and relaxing it with the learned potential PET-OMat", "space_group": "P321", "cell": {"a": 8.08, "c": 9.917}, "sites": [["Rb", "1a", 0, 0, 0], ["Rb", "2d", "1/3", "2/3", 0.3721], ["Bi", "2d", "1/3", "2/3", 0.8187], ["Br", "3e", 0.4168, 0, 0], ["Cl", "6g", 0.1104, 0.7405, 0.6708]]}}, "notes_on_the_results": {"notes": ["DFT reaches this structure both by itself and after a learned potential has taken the relaxation's first steps. No distortion of lower symmetry was looked for, except any that an order of spins or orbitals brings, so the crystal may be unstable against one.", "The crystal's relaxation moved far from the starting structure.", "Through its 3 Br and 3 Cl, Bi shares corners with 3 Bi (Bi–Br–Bi 164°). That count leaves out Rb.", "No moments survive from a start with parallel spins.", "The band gap is direct, at Γ. The conduction bands are as low at a point near k = (0, 0.22, 0.39), to within 0.01 eV. Here k is in the reciprocal axes of the conventional cell."], "on_the_method": {"known_error": "On compounds with a large volume per atom in our tests, it missed measured formation enthalpies by 0.06 eV per atom and volumes by 1.7% on average. Its competing phases and elements may have used any of our builds. Put on one zero, their energies agreed within 0.13 meV per atom in nine of ten, but about one magnetic run in fifty ended in another state."}}, "run_times": {"relaxation_and_ground_state": ["The learned potential PET-MAD, first guess at the structure, which DFT may not use (14 atoms): 11 s on 4 vCPUs (AMD EPYC).", "r²SCAN+rVV10 single point, 4 runs (14 atoms): from 15 s (18 k-points) to 40 s (100 k-points) on 4 vCPUs (Intel Xeon), summing to 2.0 min.", "r²SCAN+rVV10 relaxation, 2 runs (14 atoms, 18 k-points): 35 s (6 steps) and 45 s (8 steps) on 4 vCPUs (Intel Xeon).", "r²SCAN+rVV10 single point with band energies (14 atoms, 18 k-points, bands at 24 k-points): 9 s on 16 vCPUs (Intel Xeon).", "r²SCAN+rVV10 single point with band energies (14 atoms, 18 k-points, bands at 14 k-points): 25 s on 4 vCPUs (Intel Xeon).", "r²SCAN+rVV10+SOC single point with band energies, 2 runs (14 atoms, 18 k-points): 25 s (with a search for the band edges over many further k-points) and 30 s (bands at 9 k-points) on 16 vCPUs (Intel Xeon).", "Together these used 33 vCPU-minutes."]}}